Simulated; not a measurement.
{"compound": "Al2(C4H11OSi)2(CH2SiMe3)4", "formula": "C24H66Al2O2Si6", "g_per_mol": 609.3, "ligands_with_charges_guessed_from_their_bond_lengths": {"C4H11OSi": "C[Si](C)(C)C[O-], bound by 1 O to 2 metal atoms in the start", "CH2SiMe3": "C[Si](C)(C)[CH2-], bound by 1 C in the start"}, "crystal": "This packing is hypothetical. The start is the measured structure of Ga2(C4H11OSi)2(CH2SiMe3)4 (at 153 K, Dembowski et al., 1993, doi:10.1107/S0108270192013337; COD 2001513), with its Ga replaced by Al. A real crystal of the compound, if there is one, may pack or join in another way, which would probably make it less volatile. As it's used here, it's in P-1 and is made of molecules, with 2 C24H66Al2O2Si6 in a primitive cell.", "method": "Plane-wave PAW DFT in VASP 6.6.1, at 520 eV, without spin–orbit coupling. rev-vdW-DF2 relaxed the crystal, with its cell and in its starting symmetry unless a mode at Γ proved clearly unstable, and the free molecule. r²SCAN-D4, r²SCAN+rVV10 and, in all but the dearest crystals, PBE0-D4 are single points on those structures. The compound is taken to stay this crystal and to evaporate whole: melting, other crystal forms, the loss of a ligand and decomposition weren't calculated, so a value doesn't show that it can be sublimed. Each molecule is in a cube that keeps it over 9 Å from its images, with a dipole correction. The crystal's k-mesh is 2×2×2 for its energies, in a primitive cell of 12.1×12.5×13.8 Å, and repeats over at least 10.5 Å for its relaxation. PBE0's exact exchange is cut off at 7 Å in both phases. No other size of molecule was tried in the vapour. Every method shares rev-vdW-DF2's harmonic vibrations. The crystal has no thermal expansion or disorder, which overstates the entropy of sublimation and the pressure. The gas is ideal, with one conformer and any mirror image. Above its melting point the real pressure is the liquid's, which is lower. The vibrations come from finite differences, of 0.007 Å in the gas and 0.007 Å in the crystal, in a cell of 200 atoms at one k-point, with Phonopy and no dipole–dipole correction. Imaginary modes count as real, and none as under 8 cm⁻¹. By our own approximation, each group that can turn has a weak further spring, so that its entropy tends to a free rotor's and doesn't grow without limit.", "known_errors": ["In a check against measurements, rev-vdW-DF2 met our marks for enthalpies and temperatures, but missed our mark for changes between like compounds. They're mostly halides, carbonyls, cyclopentadienyls and β-diketonates, with no amide or alkoxide. Some vibrations, single points and gases' shapes were redone after its first scores.", "On 69 measured crystals the enthalpy's mean error was 13% in rev-vdW-DF2, 13% in r²SCAN-D4, 19% in r²SCAN+rVV10 and 11% in PBE0-D4, with biases of +8%, +3%, +17% and +3%. Part of that is the measurements', as two of one compound differ by 13% on average, in the 39 that have several. In rev-vdW-DF2 the change between 92 like pairs was off by 14 kJ/mol (81% of its mean size), with the right sign in 40 of the 53 changes of 10 kJ/mol or more.", "On 29, the kelvins at which a measured pressure is reached were off by 8%, 12%, 8% and 12%, in that order of methods, and the pressures by a mean 1.0, 1.6, 1.0 and 1.7 powers of ten. For the 16 metal-organics, hypothetical packings included, log10 of the calculated pressure over the measured one averaged +1.2, +1.9, +0.1 and +2.4, and 9 M(acac)3's entropies of sublimation were 12 to 20% too high, which r²SCAN+rVV10's high enthalpies offset.", "Hypothetical packings were off by 24% in 25 enthalpies and 15% in 6 temperatures, in rev-vdW-DF2. The worst temperature, ZrBr4's, was off by -44%.", "A second DFT program, our DFT code, repeated 44 early crystals' static energies on the same structures. It differed by a mean 1.5% in r²SCAN+rVV10, but was always lower in rev-vdW-DF2: by 4 to 7% for compounds with carbon, and by up to 18% for halides.", "In small crystals, 680 eV (six tested) or finer grids (five) moved the static energies by 0.6% at most. Another 3 Å on the least vacuum and the mesh's least repeat (eleven) moved them by up to 0.3%, or 2% in SbI3. A larger cell for the vibrations moved six crystals' entropies by up to 1.6%, and their lowest optical modes by up to 7%, but in 39 whose first cell had forces of over 0.04 eV/Å it moved the entropy by up to 6%, and in 17 of those a low mode by 10 to 58%. ", "For a random 30 early molecules of over 35 atoms, a longer search of the gas's shapes, from another seed, gained at most 0.6 kJ/mol (0.3% of the static energy). "], "spin": {"net_unpaired_electrons": "0", "about": "No other spin of the crystal's own molecule was calculated. The monomer's spin was chosen separately."}, "sublimation": [{"change": "Al2(C4H11OSi)2(CH2SiMe3)4, crystal → Al2(C4H11OSi)2(CH2SiMe3)4, gas", "static_energy_kJ_per_mol": {"rev-vdW-DF2": 170.3, "r²SCAN-D4": 143.8, "r²SCAN+rVV10": 163.0, "PBE0-D4": 146.2, "range": "26.5 kJ/mol, 17% of their mean size"}, "enthalpy_at_298_K_kJ_per_mol": {"rev-vdW-DF2": 166.9, "r²SCAN-D4": 140.4, "r²SCAN+rVV10": 159.6, "PBE0-D4": 142.8, "range": "26.5 kJ/mol, 17% of their mean size"}, "entropy_at_298_K_and_1_bar_J_per_mol_K": 297, "zero_point_change_kJ_per_mol": -4.2}, {"change": "1/2 Al2(C4H11OSi)2(CH2SiMe3)4, crystal → AlC12H33OSi3 (the monomer), gas", "static_energy_kJ_per_mol": {"rev-vdW-DF2": 203.7, "r²SCAN-D4": 200.2, "r²SCAN+rVV10": 211.1, "PBE0-D4": 199.8, "range": "11.3 kJ/mol, 6% of their mean size"}, "enthalpy_at_298_K_kJ_per_mol": {"rev-vdW-DF2": 198.2, "r²SCAN-D4": 194.7, "r²SCAN+rVV10": 205.6, "PBE0-D4": 194.2, "range": "11.4 kJ/mol, 6% of their mean size"}, "entropy_at_298_K_and_1_bar_J_per_mol_K": 282, "zero_point_change_kJ_per_mol": -7.3}], "vapour_pressure_over_the_crystal": {"°C": [25, 150, 200, 250], "log10_Pa": {"r²SCAN-D4": [-4.1, 3.2, 4.9, 6.4], "r²SCAN+rVV10": [-7.4, 0.8, 2.8, 4.5], "PBE0-D4": [-4.5, 2.9, 4.7, 6.2]}, "K_at_which_it_is_133_Pa_(1_Torr)": {"rev-vdW-DF2": 476, "r²SCAN-D4": 399, "r²SCAN+rVV10": 455, "PBE0-D4": 406, "range": "77 K, 18% of their mean size"}, "share_of_the_molecules_there": {"Al2(C4H11OSi)2(CH2SiMe3)4": {"rev-vdW-DF2": 1.0, "r²SCAN-D4": 1.0, "r²SCAN+rVV10": 1.0, "PBE0-D4": 1.0}, "AlC12H33OSi3 (the monomer)": {"rev-vdW-DF2": 6e-05, "r²SCAN-D4": 1.3e-08, "r²SCAN+rVV10": 8.5e-07, "PBE0-D4": 3.9e-08}}}, "parts_of_the_first_static_energy_kJ_per_mol": {"parting_the_rigid_molecules_in_rev-vdW-DF2": 178.6, "their_relaxing_in_the_gas_in_rev-vdW-DF2": -8.4, "the_D4_term_of_r²SCAN-D4": 112.2, "the_D4_term_of_PBE0-D4": 176.4}, "in_rev-vdW-DF2": {"mean_bonds_Å": {"relaxed_crystal": {"Al–O": 1.874, "Al–C": 1.973}, "gas": {"Al–O": 1.872, "Al–C": 1.971}}, "crystal": {"density_g_per_cm3": 1.031, "short_contacts_between_molecules_Å": {"H···H": 2.1, "C···H": 2.73, "Si···H": 3.43}, "lowest_optical_modes_at_Γ_cm-1": "19 19 34 35 36 39 41 41 43 45 46 49", "space_group": "P-1", "hall_symbol": "-P 1", "cell_Å_and_degrees": [12.069, 12.5, 13.831, 103.383, 104.113, 91.064], "fractional_sites": "Si 0.6661 0.7245 0.0014; Si 0.4707 0.9455 0.6602; Si 0.7672 0.1811 0.9684; Si 0.8686 0.4272 0.7217; Si 0.6835 0.5690 0.3797; Si 0.9895 0.8632 0.6470; Al 0.5517 0.9847 0.9170; Al 0.9646 0.6061 0.4932; O 0.5372 0.9146 0.0197; O 0.9470 0.4998 0.5653; C 0.5374 0.6227 0.9554; C 0.7189 0.7407 0.8879; C 0.7840 0.6777 0.0958; C 0.3837 0.8436 0.5413; C 0.6254 0.9504 0.6545; C 0.4188 0.0864 0.6575; C 0.6754 0.2531 0.8754; C 0.9200 0.1927 0.9572; C 0.7629 0.2547 0.1027; C 0.6273 0.8600 0.0772; C 0.4578 0.9056 0.7798; C 0.7152 0.0326 0.9411; C 0.7100 0.4276 0.6676; C 0.9123 0.4835 0.8654; C 0.9128 0.2824 0.6879; C 0.6413 0.6382 0.5007; C 0.6725 0.4149 0.3631; C 0.5797 0.6004 0.2656; C 0.9108 0.8357 0.7424; C 0.8880 0.9148 0.5436; C 0.1051 0.9774 0.7201; C 0.9468 0.5301 0.6737; C 0.8314 0.6210 0.3837; C 0.0557 0.7368 0.5912; H 0.5619 0.5404 0.9225; H 0.4712 0.6454 0.8947; H 0.4986 0.6159 0.0182; H 0.7361 0.6588 0.8461; H 0.6556 0.7740 0.8328; H 0.7990 0.7944 0.9111; H 0.8017 0.5923 0.0635; H 0.8642 0.7304 0.1136; H 0.7610 0.6794 0.1685; H 0.2928 0.8374 0.5429; H 0.4146 0.7606 0.5364; H 0.3878 0.8679 0.4704; H 0.6337 0.9606 0.5795; H 0.6647 0.8741 0.6666; H 0.6770 0.0198 0.7140; H 0.3288 0.0911 0.6616; H 0.4253 0.1095 0.5867; H 0.4720 0.1495 0.7224; H 0.5850 0.2469 0.8781; H 0.6786 0.2178 0.7953; H 0.7027 0.3419 0.8944; H 0.9557 0.2792 0.9766; H 0.9254 0.1540 0.8783; H 0.9760 0.1497 0.0092; H 0.8248 0.2239 0.1610; H 0.6771 0.2419 0.1149; H 0.7835 0.3445 0.1176; H 0.7041 0.9183 0.1129; H 0.5979 0.8416 0.1417; H 0.4769 0.8177 0.7696; H 0.3663 0.9057 0.7815; H 0.7426 0.9875 0.8730; H 0.7651 0.0013 0.0061; H 0.6883 0.4091 0.5830; H 0.6783 0.5082 0.6953; H 0.6627 0.3644 0.6890; H 0.8622 0.4410 0.9042; H 0.9011 0.5724 0.8873; H 0.0034 0.4721 0.8963; H 0.8857 0.2451 0.6047; H 0.8705 0.2307 0.7254; H 0.0060 0.2782 0.7142; H 0.7017 0.6247 0.5701; H 0.5551 0.6057 0.4995; H 0.6393 0.7280 0.5089; H 0.7317 0.3891 0.4264; H 0.6926 0.3717 0.2910; H 0.5845 0.3850 0.3596; H 0.6059 0.5644 0.1947; H 0.5786 0.6900 0.2740; H 0.4916 0.5666 0.2556; H 0.9664 0.7998 0.8008; H 0.8334 0.7787 0.7054; H 0.8831 0.9131 0.7833; H 0.8083 0.8604 0.5100; H 0.9278 0.9193 0.4806; H 0.8639 0.9981 0.5746; H 0.1638 0.9516 0.7839; H 0.1569 0.9979 0.6703; H 0.0686 0.0535 0.7532; H 0.9052 0.6082 0.6878; H 0.0363 0.5491 0.7211; H 0.8292 0.7095 0.3833; H 0.8470 0.5791 0.3088; H 0.1123 0.7095 0.6555; H 0.1149 0.7652 0.5506"}, "gas": {"Al2(C4H11OSi)2(CH2SiMe3)4": {"search": "The learned potential OrbMol-v2 relaxed 40 shaken starts, with any groups turned, and no other isomer tried. DFT relaxed the shape that it has in the crystal's start, and the potential's lowest. The first ended lower, by 0.8 kJ/mol.", "ligand_atoms_at_bonding_distance": "Al has 2 C and 2 O (×2)", "dipole_D": 0.0, "symmetry_within_0.3_Å": {"symmetry_number": 1}, "lowest_modes_cm-1": "12 22 26 30 30 33 35 40 45 45 50 51", "structure_Å": "Si -0.176 2.667 3.020; Si 0.176 -2.667 -3.020; Si -2.672 -2.758 2.397; Si 2.478 -2.607 1.831; Si 2.672 2.758 -2.397; Si -2.478 2.607 -1.831; Al -0.229 -0.757 1.175; Al 0.229 0.757 -1.175; O -0.008 1.031 0.661; O 0.008 -1.031 -0.661; C -1.929 3.247 2.686; C -0.204 1.322 4.334; C 0.899 4.101 3.597; C 1.929 -3.247 -2.686; C 0.204 -1.322 -4.334; C -0.899 -4.101 -3.597; C -4.491 -2.638 2.889; C -1.674 -3.173 3.945; C -2.501 -4.186 1.172; C 1.587 -4.142 1.182; C 3.546 -3.150 3.289; C 3.603 -1.906 0.491; C 4.491 2.638 -2.889; C 1.674 3.173 -3.945; C 2.501 4.186 -1.172; C -1.587 4.142 -1.182; C -3.546 3.150 -3.289; C -3.603 1.906 -0.491; C 0.672 2.078 1.412; C -0.672 -2.078 -1.412; C -2.105 -1.138 1.647; C 1.258 -1.288 2.354; C 2.105 1.138 -1.647; C -1.258 1.288 -2.354; H -2.369 3.661 3.609; H -2.574 2.419 2.353; H -1.967 4.032 1.915; H -0.644 1.726 5.261; H -0.811 0.453 4.036; H 0.807 0.957 4.572; H 0.515 4.522 4.540; H 1.938 3.782 3.774; H 0.918 4.913 2.853; H 2.369 -3.661 -3.609; H 2.574 -2.419 -2.353; H 1.967 -4.032 -1.915; H 0.644 -1.726 -5.261; H 0.811 -0.453 -4.036; H -0.807 -0.957 -4.572; H -0.515 -4.522 -4.540; H -1.938 -3.782 -3.774; H -0.918 -4.913 -2.853; H -5.123 -2.409 2.015; H -4.648 -1.835 3.628; H -4.856 -3.579 3.331; H -2.095 -4.054 4.456; H -1.682 -2.337 4.665; H -0.622 -3.397 3.707; H -3.029 -3.973 0.228; H -2.937 -5.107 1.594; H -1.448 -4.404 0.932; H 0.971 -3.917 0.297; H 0.926 -4.573 1.952; H 2.309 -4.924 0.892; H 4.287 -3.909 2.989; H 2.928 -3.584 4.093; H 4.095 -2.295 3.717; H 4.222 -1.088 0.896; H 3.018 -1.495 -0.346; H 4.285 -2.671 0.087; H 5.123 2.409 -2.015; H 4.648 1.835 -3.628; H 4.856 3.579 -3.331; H 2.095 4.054 -4.456; H 1.682 2.337 -4.665; H 0.622 3.397 -3.707; H 3.029 3.973 -0.228; H 2.937 5.107 -1.594; H 1.448 4.404 -0.932; H -0.971 3.917 -0.297; H -0.926 4.573 -1.952; H -2.309 4.924 -0.892; H -4.287 3.909 -2.989; H -2.928 3.584 -4.093; H -4.095 2.295 -3.717; H -4.222 1.088 -0.896; H -3.018 1.495 0.346; H -4.285 2.671 -0.087; H 1.705 1.747 1.639; H 0.779 2.954 0.748; H -1.705 -1.747 -1.639; H -0.779 -2.954 -0.748; H -2.393 -0.349 2.375; H -2.728 -0.940 0.752; H 0.811 -1.590 3.321; H 1.862 -0.385 2.577; H 2.393 0.349 -2.375; H 2.728 0.940 -0.752; H -0.811 1.590 -3.321; H -1.862 0.385 -2.577"}, "AlC12H33OSi3 (the monomer)": {"search": "The learned potential OrbMol-v2 relaxed 40 shaken starts, with its groups turned and its ligands swung about the metal. DFT relaxed the shape that it has in the crystal's start, and the potential's lowest. They ended within 0.3 kJ/mol.", "net_unpaired_electrons": 0, "ligand_atoms_at_bonding_distance": "Al has 2 C and 1 O", "dipole_D": 1.06, "symmetry_within_0.3_Å": {"symmetry_number": 1, "is_chiral": true}, "lowest_modes_cm-1": "26 28 32 37 45 47 54 61 76 92 118 128", "structure_Å": "Si 1.495 -1.111 -2.841; Si -2.400 -1.598 1.565; Si 1.257 2.365 1.521; Al -1.160 0.908 -0.047; O -0.159 0.540 -1.394; C 2.437 -1.599 -1.288; C 2.391 0.288 -3.722; C 1.312 -2.595 -3.988; C -3.897 -2.731 1.717; C -2.043 -0.828 3.249; C -0.915 -2.628 1.021; C 1.705 0.678 2.242; C 1.642 3.679 2.818; C 2.290 2.675 -0.020; C -0.247 -0.519 -2.359; C -2.709 -0.231 0.313; C -0.566 2.404 1.055; H 3.450 -1.954 -1.536; H 2.542 -0.738 -0.608; H 1.924 -2.405 -0.739; H 3.427 0.008 -3.971; H 2.428 1.188 -3.088; H 1.881 0.559 -4.660; H 2.296 -2.960 -4.324; H 0.728 -2.340 -4.887; H 0.803 -3.432 -3.483; H -4.132 -3.211 0.753; H -4.790 -2.169 2.035; H -3.722 -3.530 2.456; H -1.867 -1.604 4.011; H -2.891 -0.212 3.590; H -1.151 -0.181 3.224; H -1.087 -3.083 0.031; H -0.718 -3.446 1.732; H 0.005 -2.024 0.952; H 1.510 -0.141 1.529; H 1.140 0.465 3.164; H 2.777 0.635 2.497; H 1.058 3.513 3.738; H 1.399 4.687 2.446; H 2.709 3.670 3.093; H 2.103 3.682 -0.427; H 2.035 1.945 -0.804; H 3.369 2.596 0.195; H -0.777 -0.155 -3.263; H -0.849 -1.370 -1.975; H -3.540 0.394 0.687; H -3.046 -0.690 -0.635; H -1.191 2.440 1.966; H -0.751 3.350 0.510"}}}, "doubts": ["Some of these results are doubtful; see the notes after them."], "notes_on_the_results": {"doubts": ["Free Al2(C4H11OSi)2(CH2SiMe3)4 has 1 mode under 15 cm⁻¹ in size. Unless it's only a group's turning, such a mode swings too far in the harmonic model, and each may overstate the pressure two to four times."]}, "run_times": ["r²SCAN single point on a molecule, to choose its spin, in VASP (100 atoms): 81 s on 32 vCPUs (AMD EPYC).", "rev-vdW-DF2 relaxation of a crystal and its cell in VASP (200 atoms): 967 s on 16 vCPUs (AMD EPYC).", "rev-vdW-DF2 force constants of a crystal by finite differences in VASP, 9 runs (200 atoms): 4,674 to 5,615 s each on 16 vCPUs (AMD EPYC, Intel Xeon).", "phonons and free energies from the force constants, in Phonopy (200 atoms): 15 s on 4 vCPUs (Intel Xeon).", "single points on a crystal, up to r²SCAN+rVV10, in VASP (200 atoms): 1,683 s on 16 vCPUs (AMD EPYC).", "single points on a crystal, up to PBE0, in VASP (200 atoms): 10,116 s on 32 vCPUs (AMD EPYC).", "rev-vdW-DF2 single point on a molecule in its crystal's shape, in VASP, 2 runs (100 atoms): 138 to 161 s each on 32 vCPUs (AMD EPYC).", "a search of a molecule's shapes, with the learned potential OrbMol-v2, 3 runs (50 to 100 atoms): 129 to 244 s each on 8 vCPUs (Intel Xeon).", "rev-vdW-DF2 relaxation of a molecule in VASP, 2 runs (100 atoms): 1,012 to 1,122 s each on 32 vCPUs (AMD EPYC, Intel Xeon).", "rev-vdW-DF2 force constants of a molecule by finite differences in VASP, 17 runs (100 atoms): 1,187 to 2,227 s each on 32 vCPUs (AMD EPYC, Intel Xeon).", "single points on a molecule, up to r²SCAN+rVV10, in VASP (100 atoms): 995 s on 32 vCPUs (AMD EPYC).", "single points on a molecule, up to PBE0, in VASP (100 atoms): 540 s on 32 vCPUs (AMD EPYC).", "r²SCAN single point on a molecule, to choose its spin, in VASP (50 atoms): 74 s on 16 vCPUs (AMD EPYC).", "rev-vdW-DF2 relaxation of a molecule in VASP, 2 runs (50 atoms): 684 to 1,200 s each on 16 vCPUs (AMD EPYC, Intel Xeon).", "rev-vdW-DF2 force constants of a molecule by finite differences in VASP, 8 runs (50 atoms): 1,864 to 3,105 s each on 16 vCPUs (AMD EPYC, Intel Xeon).", "single points on a molecule, up to r²SCAN+rVV10, in VASP (50 atoms): 698 s on 16 vCPUs (AMD EPYC).", "single points on a molecule, up to PBE0, in VASP (50 atoms): 524 s on 16 vCPUs (AMD EPYC)."]}